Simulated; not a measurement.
{"formula": "ZrRh5In2", "space_group": "I4/mmm", "property": "relaxed structure and formation energy", "method": {"name": "r²SCAN", "program": "dft", "known_error": "On alloys and other crystals with few anions or none in our tests, it missed measured formation enthalpies by 0.05 eV per atom and volumes by 1.5% on average. Its competing phases and elements may have used any of our builds. Put on one zero, their energies agreed within 0.13 meV per atom in nine of ten, but about one magnetic run in fifty ended in another state."}, "notes": ["A learned potential took the relaxation's first steps, and DFT finished it. No distortion of lower symmetry was looked for, except any that an order of spins or orbitals brings, so the crystal may be unstable against one.", "The hull is built from a list of measured and predicted phases of these elements, in the same method. Most of those were relaxed by a learned potential and then loosely by DFT, which in a few left the potential's cell as it was.", "In our tests the cohesive energies of 22 transition metals missed by 0.4 eV per atom on average, and a compound carries its elements' errors in proportion.", "The states at the Fermi level are averaged over about 0.1 eV.", "A label such as Rh1 counts that element's sites, in the structure's order.", "The formation energy is relative to ω-Zr (lower in r²SCAN than its usual form), fcc Rh and tetragonal In.", "Our list of phases has no other structure of this formula, so none was compared."], "values": {"formation_energy_eV_per_atom": -0.54, "energy_above_hull_meV_per_atom": 88, "cohesive_energy_eV_per_atom": 5.25, "band_gap_eV": 0.0, "states_at_fermi_level_per_eV_per_atom": 0.68, "unenhanced_sommerfeld_coefficient_mJ_per_K2_per_mol_of_atoms": 1.59, "density_g_per_cm3": 10.92, "volume_Å3_per_atom": 15.88, "magnetic_order": "none", "dimensions_of_bonding": 3, "is_polar": false, "nearest_neighbours_Å": {"Rh–In": 2.77, "Rh–Rh": 2.77, "Zr–Rh": 2.77}, "neighbours": {"Zr": "12 Rh (8 at 2.77 and 4 at 2.95 Å) [cuboctahedron]", "Rh1": "8 Rh at 2.77 Å and 4 Zr at 2.95 Å [cuboctahedron]", "Rh2": "4 In at 2.77 Å, 2 Zr at 2.77 Å and 6 Rh (2 at 2.77 and 4 at 2.95 Å) [cuboctahedron]", "In": "8 Rh at 2.77 Å and 4 In at 2.95 Å [cuboctahedron]"}, "shortest_distances_of_other_pairs_Å": {"Zr–In": 3.64}, "lowest_mixture_of_other_formulas": [{"formula": "RhIn", "space_group": "Pm-3m", "share_of_atoms": 0.5, "formation_energy_eV_per_atom": -0.515, "structure_is_from": "the Materials Project"}, {"formula": "ZrRh3", "space_group": "Pm-3m", "share_of_atoms": 0.5, "formation_energy_eV_per_atom": -0.74, "structure_is_from": "the Materials Project"}], "energy_above_that_mixture_meV_per_atom": 88}, "structure": {"cell": {"a": 4.176, "c": 14.575}, "sites": [["Zr", "2a", 0, 0, 0], ["Rh", "2b", 0, 0, 0.5], ["Rh", "8g", 0, 0.5, 0.1253], ["In", "4e", 0, 0, 0.25]], "relaxed_in": "r²SCAN", "before_relaxation": {"source": "a calculated one from the Alexandria database", "space_group": "I4/mmm", "cell": {"a": 4.214, "c": 14.729}, "sites": [["Zr", "2a", 0, 0, 0], ["Rh", "2b", 0, 0, 0.5], ["Rh", "8g", 0, 0.5, 0.125], ["In", "4e", 0, 0, 0.25]]}}, "notes_on_the_results": {"notes": ["No lower state came from starting with parallel or opposed spins."]}, "run_times": {"relaxation_and_ground_state": ["The learned potential PET-MAD, first guess at the structure, which DFT may not use (8 atoms): 10 s on 4 vCPUs (AMD EPYC).", "r²SCAN single point, 8 runs: from 7 s (8 atoms, 64 k-points, spin-polarised) to 39 s (16 atoms, 144 k-points, spin-polarised, light settings) on 4 vCPUs (Intel Xeon), summing to 2.2 min.", "r²SCAN single point, 2 runs (16 atoms, 144 k-points, spin-polarised, light settings): 8 to 35 s each on 16 vCPUs.", "r²SCAN relaxation (8 atoms, 400 k-points, 6 steps): 24 s on 4 vCPUs (Intel Xeon).", "r²SCAN single point with band energies (8 atoms, 400 k-points, bands at 172 k-points): 14 s on 4 vCPUs (AMD EPYC).", "Together these used 23 vCPU-minutes."]}}